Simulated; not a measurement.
{"formula": "NaTl3(SeO3)2", "space_group": "P-3m1", "property": "refractive index and optical absorption", "method": {"name": "r²SCAN by independent particles, moved to HSE06's gap, without excitons, local fields, phonons or spin–orbit coupling", "program": "dft", "known_error": "In our tests on 54 crystals with direct gaps over 1.2 eV, it missed the refractive index measured below the gap by 3% on average, while Abbe numbers were about a quarter too high, and absorption near the edge was often only half the measured."}, "notes": ["The onsets share the error of HSE06's gap. In our tests on 56 compounds of Tl, Pb or Bi, HSE06 without spin–orbit coupling missed the measured gap by 0.5 eV on average, and was usually too wide.", "The remaining notes are on the crystal's structure and ground state.", "The gap in r²SCAN is typically 20 to 30% too narrow, by our tests.", "With spin–orbit coupling a gap in r²SCAN is usually too narrow, so it needn't be nearer the real one than the gap without."], "caution": "Some of these results are doubtful; see the notes after them.", "values": {"refractive_index_at_long_wavelengths": 2.02, "electronic_permittivity": 4.07, "refractive_index_at_589_nm": 2.08, "refractive_index_at_589_nm_by_polarisation": {"across c": 2.09, "along c": 2.08}, "birefringence_at_long_wavelengths": 0.018, "birefringence_at_589_nm": 0.007, "abbe_number": 21, "onset_of_direct_absorption_at_1_per_μm_eV": 4.26, "onset_above_band_gap_eV": 0.25, "onset_of_direct_absorption_at_10_per_μm_eV": 4.38, "direct_absorption_at_589_nm_per_μm": 0, "efficiency_of_an_ideal_solar_cell_0.5_μm_thick_by_direct_absorption_percent": 0.0}, "structure": {"cell": {"a": 6.034, "c": 7.146}, "sites": [["Na", "1a", 0, 0, 0], ["Tl", "1b", 0, 0, 0.5], ["Tl", "2d", "1/3", "2/3", 0.1562], ["Se", "2d", "1/3", "2/3", 0.6955], ["O", "6i", 0.1868, 0.8132, 0.7983]], "relaxed_in": "r²SCAN", "starting_structure": "a calculated one from the Open Quantum Materials Database"}, "ground_state": {"method": "r²SCAN", "program": "dft", "energy_above_hull_meV_per_atom": 18, "magnetic_order": "none"}, "notes_on_the_results": {"notes": ["Every transition is moved up by 0.66 eV, which makes the least direct gap 4.26 eV, as in HSE06. The band gap in HSE06 is 4.00 eV, and without phonons nothing is absorbed between the two.", "The transition across r²SCAN's least direct gap, at L, is allowed: its Kane energy 2|p|²/m is 1.12 eV, as a mean over polarisations (1.6 across c and 0.24 along c).", "The polarisations' onsets lie close together: their spread, from where one reaches 1 per μm to where all do, is 0.03 eV.", "Up to 11 eV, the mean ε₂, smoothed by 0.1 eV, has peaks of 2.4 at 4.6 eV, 4.8 at 5.6 eV, 4.9 at 6.1 eV and 6.4 at 8.2 eV.", "Spin–orbit coupling, which is left out, narrows the least direct gap by 0.19 eV, and may move the onsets by as much."]}, "run_times": {"this_property": ["HSE06 single point with band energies (12 atoms, 3×3×3 k-mesh, bands at 4 k-points): 31 s on 16 vCPUs (Intel Xeon).", "r²SCAN single point with independent-particle optics (12 atoms, 100 k-points, 103 bands, k·p interpolation between the k-points): 43 s on 4 vCPUs (Intel Xeon).", "r²SCAN single point with independent-particle optics (12 atoms, 100 k-points, 1 k-point for the optics, 25 empty bands): 6 s on 4 vCPUs (AMD EPYC).", "Together these used 12 vCPU-minutes."]}}